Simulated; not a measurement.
{"formula": "NaLi3SiO4", "space_group": "I4_1/a", "property": "point defect", "of": {"defect": "Mg on Li's site", "site": ["Li", "16f", 0.03, 0.0895, 0.5632]}, "method": {"name": "HSE06 supercell at one k-point, with the atoms held where r²SCAN left them after a search in PBEsol, and corrected for its size", "program": "VASP 6.6.1, with our DFT code for the band gap and the permittivities, and pydefect 0.10.1 for the correction"}, "notes": ["Only the nearest neighbours are listed, so longer bonds may be left out.", "The remaining notes are on the crystal's structure and ground state.", "The gap in r²SCAN is typically 20 to 30% too narrow, by our tests."], "caution": "Some of these results are doubtful; see the notes after them.", "structure": {"origin_choice": 2, "cell": {"a": 10.731, "c": 12.571}, "sites": [["Na", "16f", 0.2214, 0.0136, 0.4046], ["Li", "16f", 0.0003, 0.385, 0.3212], ["Li", "16f", 0.0201, 0.092, 0.056], ["Li", "16f", 0.03, 0.0895, 0.5632], ["Si", "16f", 0.0383, 0.0691, 0.8054], ["O", "16f", 0.0397, 0.3982, 0.9138], ["O", "16f", 0.0519, 0.4234, 0.7009], ["O", "16f", 0.0829, 0.4235, 0.1834], ["O", "16f", 0.0951, 0.4138, 0.453]], "relaxed_in": "r²SCAN", "starting_structure": "a measured one from the Crystallography Open Database"}, "values": {"host_band_gap_eV": 6.47, "stable_charges": [1, 0], "further_charges_may_be_stable": true, "transition_levels": [{"charges": "+1/0", "above_valence_band_eV": null, "below_conduction_band_eV": null}]}, "ground_state": {"method": "r²SCAN", "program": "our DFT code", "energy_above_hull_meV_per_atom": 0, "magnetic_order": "none"}, "notes_on_the_results": {"notes": ["Charges from +1 to −1 were calculated, in a supercell of 72 atoms whose images lie 9.9 Å apart. There, at one mean-value k-point, away from Γ, VASP relaxed 13 defect structures with PBEsol, and then, with r²SCAN, the best at each charge that the defect held. A relaxation stops, often at its first step in the second functional, once it is predicted to gain under 4 meV more in the first or 8 meV in the second, and that gain is counted. One that runs out of steps may have up to 50 meV left. The size correction (after Kumagai and Oba) uses a static permittivity of 7.4 to 8.1 by axis. Of three sites it is on the one that is lowest at a charge of +1, by 0.07 and 0.24 eV in PBEsol. Its other charges were started only there, and on another site its levels may differ.", "VASP then ran HSE06 on three of the defect's structures and on the perfect cell, with the atoms held. Those are the states that were stable in r²SCAN or might become so, and the hybrid hasn't tested any other charge. The valence-band top is the perfect cell's highest level, moved by r²SCAN's step from its k-point to the true top, and the gap of 6.5 eV is HSE06's by our DFT code.", "As the Fermi level rises through the gap, the defect's charge goes from +1 to 0. (+1/0) isn't settled: at a charge of 0, the search for a trapped electron found only one that has at most a quarter of its orbital on any one atom, and whose depth this method can't give. Such a carrier can still be a small polaron that one atom shares with its neighbours. By r²SCAN or r²SCAN+rVV10, with the self-interaction taken out, most that we examined had over two thirds of their orbital on seven atoms. Whatever that state's energy, the charges +1 and −1 cross 6.47 eV above the valence-band top and 0.01 eV below the conduction-band bottom, so the donor level is at least that deep. It isn't known whether the defect can turn negative.", "Counting from the valence-band top, the study from r²SCAN's energies, in the same gap, has (+1/0) not settled; (0/−1) not settled. Not all of that study's levels are settled.", "At a charge of +1, it has 4 O at 1.93 to 1.98 Å, where Li had 4 O at 1.93 to 2.02 Å.", "In HSE06 some of the charge is in a band at a charge of 0, so that state is left out.", "These further numbers aren't settled. A state at a charge of 0 isn't counted, since some of the charge is in a band. If it is counted, then by HSE06's own states, at +1, 0 and −1, (+1/0) lies 0.08 eV below the conduction-band bottom. The energy of an electron in a wide orbital depends on the cell. At its one k-point, the perfect crystal's lowest empty level lies 0.53 eV above the conduction-band bottom, and the electron gains up to 0.18 eV by exchange with itself.", "HSE06 often makes so wide a gap too narrow, by a few tenths of an eV or, in the widest, by over 2 eV, so levels may lie further from one edge or both than is given, and one just inside the true gap may be missed."], "on_the_method": {"known_error": "Twenty donors' levels were 0.13 eV from measured ones on average, but the eight deeper than 0.1 eV were 0.3 off and the worst 1.2."}}, "run_times": {"this_property": ["Our DFT code, r²SCAN single point (72 atoms, 16 k-points): 7 s on 16 vCPUs (AMD EPYC).", "Our DFT code, HSE06 single point with band energies (72 atoms, 2×2×2 k-mesh, bands at 2 k-points): 4.9 min on 16 vCPUs (AMD EPYC).", "Our DFT code, r²SCAN single point with band energies (72 atoms, 3×3×3 k-mesh, bands at 4 k-points): 11 s on 16 vCPUs (AMD EPYC).", "Our DFT code, r²SCAN DFPT Γ-point phonons, permittivity and Born charges with their ground state (72 atoms, 16 k-points, further k-points of its own for the field's response): 4.5 min on 16 vCPUs (AMD EPYC).", "pydefect, finite-size charge corrections, 17 runs: 2 to 4 s each on 4 vCPUs (AMD EPYC), summing to 50 s.", "Its runs, timed or not, include those on the perfect crystal, and the semilocal search for the defect's structures."]}}